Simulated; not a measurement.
{"formula": "YTa3C4", "space_group": "Cmmm", "property": "Bader charges", "method": {"name": "r²SCAN, with Bader's analysis of the density", "program": "our DFT code", "known_error": "In our tests on over 100 crystals, our DFT code's and VASP's mean charges of an element differed by 0.01 e in the median, and by about 0.3 e at most, in perchlorates, where our DFT code's match a calculation with all the electrons."}, "notes": ["Sites are numbered by element in the order of the structure's list, and are given only where an element's atoms differ by 0.05 e or more.", "A Bader charge is not an oxidation state: in a salt it's usually smaller, and in an alloy it also counts how the atoms share the space.", "Our own script averages the atoms' charges, and gives any maximum of the density on a bond between two like atoms of a non-metal or metalloid to those atoms.", "Electrons between the atoms, as in an electride, count as an atom's unless the density has a maximum there.", "The values leave out spin–orbit coupling."], "values": {"mean_charges_e": {"Y": 1.75, "Ta": 2.02, "C": -1.95}, "charges_of_unlike_sites_e": {"Ta1": 2.09, "Ta2": 1.98}, "mean_basin_volumes_Å3": {"Y": 11.6, "Ta": 11.3, "C": 12.7}}, "structure": {"cell": {"a": 6.523, "b": 9.151, "c": 3.222}, "sites": [["Y", "2a", 0, 0, 0], ["Ta", "2b", 0.5, 0, 0], ["Ta", "4f", 0.25, 0.25, 0.5], ["C", "4h", 0.27, 0, 0.5], ["C", "4i", 0, 0.2585, 0]], "relaxed_in": "r²SCAN", "starting_structure": "a calculated one from the Alexandria database"}, "ground_state": {"method": "r²SCAN", "program": "our DFT code", "energy_above_hull_meV_per_atom": 35, "magnetic_order": "none"}, "run_times": {"this_property": ["Our DFT code, r²SCAN single point with Bader charges (8 atoms, 960 k-points): 20 s on 4 vCPUs (AMD EPYC)."]}}